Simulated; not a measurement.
{"formula": "Ni6Si2P", "space_group": "P-62m", "property": "relaxed structure and formation energy", "method": {"name": "r²SCAN", "program": "dft", "known_error": "On alloys and other crystals with few anions or none in our tests, it missed measured formation enthalpies by 0.05 eV per atom and volumes by 1.5% on average. Its competing phases and elements may have used one too. Put on one zero, their energies agreed within 0.13 meV per atom in nine of ten, but about one magnetic run in fifty ended in another state."}, "notes": ["A learned potential took the relaxation's first steps, and DFT finished it. No distortion of lower symmetry was looked for, except any that an order of spins or orbitals brings, so the crystal may be unstable against one.", "The hull is built from a list of measured and predicted phases of these elements, in the same method. Most of those were relaxed by a learned potential and then loosely by DFT, which in a few left the potential's cell as it was.", "In our tests the cohesive energies of 22 transition metals missed by 0.4 eV per atom on average, and a compound carries its elements' errors in proportion.", "The states at the Fermi level are averaged over about 0.1 eV.", "A label such as Ni1 counts that element's sites, in the structure's order.", "The formation energy is relative to ferromagnetic fcc Ni, diamond Si and black P (measured enthalpies usually start from red P or else from white P, which lies higher).", "Our list of phases has no other structure of this formula, so none was compared."], "structure": {"cell": {"a": 5.989, "c": 3.15}, "sites": [["Ni", "3f", 0.2584, 0, 0], ["Ni", "3g", 0.6076, 0, 0.5], ["Si", "2c", "1/3", "2/3", 0], ["P", "1b", 0, 0, 0.5]], "relaxed_in": "r²SCAN", "before_relaxation": {"source": "a guess, made by putting other elements into another crystal's structure, and relaxing or resizing it with learned potentials", "space_group": "P-62m", "cell": {"a": 5.969, "c": 3.165}, "sites": [["Ni", "3f", 0.2582, 0, 0], ["Ni", "3g", 0.6062, 0, 0.5], ["Si", "2c", "1/3", "2/3", 0], ["P", "1b", 0, 0, 0.5]]}}, "values": {"formation_energy_eV_per_atom": -0.533, "energy_above_hull_meV_per_atom": 0, "cohesive_energy_eV_per_atom": 5.05, "band_gap_eV": 0.0, "states_at_fermi_level_per_eV_per_atom": 0.21, "unenhanced_sommerfeld_coefficient_mJ_per_K2_per_mol_of_atoms": 0.5, "density_g_per_cm3": 7.45, "volume_Å3_per_atom": 10.87, "magnetic_order": "none", "dimensions_of_bonding": 3, "is_polar": false, "nearest_neighbours_Å": {"Ni–P": 2.21, "Ni–Si": 2.25}, "neighbours": {"Ni1": "2 P at 2.21 Å, 2 Si at 2.25 Å and 8 Ni (4 at 2.60, 2 at 2.62 and 2 at 2.68 Å)", "Ni2": "1 P at 2.35 Å, 4 Si at 2.43 Å and 6 Ni (4 at 2.60 and 2 at 2.62 Å)", "Si": "9 Ni (3 at 2.25 and 6 at 2.43 Å)", "P": "9 Ni (6 at 2.21 and 3 at 2.35 Å) [PNi₉ tricapped trigonal prism]"}, "shortest_distances_of_other_pairs_Å": {"Si–Si": 3.15}, "lowest_mixture_of_other_formulas": [{"formula": "Ni2Si", "space_group": "Pnma", "share_of_atoms": 0.667, "formation_energy_eV_per_atom": -0.529, "structure_is_from": "the Materials Project"}, {"formula": "Ni2P", "space_group": "Fm-3m", "share_of_atoms": 0.333, "formation_energy_eV_per_atom": -0.524, "structure_is_from": "Alexandria"}], "energy_above_that_mixture_meV_per_atom": -6}, "notes_on_the_results": {"notes": ["The Ni₂P in the mixture lies 33 meV per atom below a measured form, which is in space group P-62m (COD 1537576).", "The relaxed crystal is itself among the listed phases, one built by analogy with a form of Ni₆Ge₂P.", "No lower state came from starting with parallel spins."]}, "run_times": {"relaxation_and_ground_state": ["The learned potential PET-OMat, first guess at the structure, which DFT may not use (9 atoms): 8 s on 4 vCPUs (AMD EPYC).", "r²SCAN single point, 5 runs (9 atoms): from 15 s (396 k-points, light settings) to 32 s (1,296 k-points) on 4 vCPUs (AMD EPYC), summing to 1.8 min.", "r²SCAN relaxation (9 atoms, 432 k-points, 5 steps): 20 s on 4 vCPUs (AMD EPYC).", "r²SCAN single point with band energies (9 atoms, 637 k-points, bands at 200 k-points): 30 s on 4 vCPUs (AMD EPYC).", "Together these used 11 vCPU-minutes."]}}